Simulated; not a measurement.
{"formula": "EuRh2", "space_group": "Fd-3m", "property": "plasma frequency and Fermi velocity", "method": {"name": "r²SCAN", "program": "The DFT code and BoltzTraP2 26.3.1", "known_error": "In our tests on 28 metals, its plasma frequencies missed the measured ones by 13% in the median and were mostly too high, most of all in the magnets Fe and FeSn, at 1.7 and 2.6 times the measured."}, "notes": ["BoltzTraP2 interpolated the bands from 72 irreducible k-points. The sums over the Fermi surface are at 300 K, without spin–orbit coupling. The plasma frequency is Drude's, unscreened. All electrons are taken to have one mean free path λ, which isn't calculated. Correlations that make electrons heavier are left out.", "These are the figures of the magnetic order that is given, and can change much with that order.", "The remaining notes are on the crystal's structure and ground state.", "r²SCAN puts Eu's filled 4f levels too high, which narrows the gap of a compound of divalent Eu or closes it, and its volume can be 5% too small. It also binds trivalent Eu too weakly, by about 0.6 eV for each Eu atom beyond its usual error, in our test against measurement.", "r²SCAN can give a metal moments that are too large, or that the real one lacks, and can choose the wrong order."], "structure": {"origin_choice": 2, "cell": {"a": 7.591}, "sites": [["Eu", "8a", 0.125, 0.125, 0.125], ["Rh", "16d", 0.5, 0.5, 0.5]], "relaxed_in": "r²SCAN", "starting_structure": "a measured one from the Crystallography Open Database"}, "values": {"plasma_frequency_eV": 4.16, "rms_fermi_velocity_1e5_m_per_s": 2.77, "resistivity_times_mean_free_path_1e-16_ohm_m2": 10.7, "spin_polarisation_of_current_percent": -44}, "ground_state": {"method": "r²SCAN", "program": "dft", "energy_above_hull_meV_per_atom": 0, "magnetic_order": "ferromagnetic"}, "notes_on_the_results": {"notes": ["The mean plasma frequency is 2.20 eV for the majority spin and 3.52 eV for the minority spin, which add in squares. In these sums the two spins have 1.34 and 0.22 states per eV and atom, with root-mean-square velocities of 1.59 and 6.22 × 10⁵ m/s. With one relaxation time, the current's spin polarisation is 44%, in favour of the minority spin."]}, "run_times": {"this_property": ["r²SCAN single point with band energies, 2 runs (6 atoms, 1,024 k-points, spin-polarised): 20 s (bands at 35 k-points) and 23 s (bands at 72 k-points) on 4 vCPUs (AMD EPYC).", "r²SCAN single point with band energies (6 atoms, 1,024 k-points, bands at 320 k-points, spin-polarised): 15 s on 16 vCPUs (AMD EPYC).", "BoltzTraP2, band interpolation and Boltzmann transport, 2 runs (6 atoms, 22 bands): 30 s (35 irreducible k-points) and 34 s (72 irreducible k-points) on 4 vCPUs (AMD EPYC).", "Together these used 11 vCPU-minutes."]}}